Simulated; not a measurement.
{"formula": "Sr3YCr2O8", "space_group": "P1", "property": "lattice thermal conductivity", "of": {"temperature_K": 600}, "method": {"name": "the phonons' Boltzmann equation with three-phonon, four-phonon and isotope scattering but none by spins, and wave-like tunnelling between branches, on forces from r²SCAN+U", "program": "The DFT code, phono3py 4.13 and FourPhonon 1.3, with our own scripts for the force constants", "known_error": "Our test against measurement left out runs that failed such a check."}, "notes": ["The crystal is taken as perfectly ordered, and any mixing of its elements on one kind of site, as in a solid solution, would usually lower the conductivity, and greatly if their masses differ widely.", "The forces are those of the antiferromagnetic state that was calculated, at 0 K. Heat that the spins carry is left out, and so is their scattering of phonons. That scattering would lower the lattice's part, above all where the spins are disordered. In our test at 300 K, MnF₂, MnO and MnTe, and NiO and Fe₂O₃ with a U, came out at 0.7 to 1.4 times their measured conductivities, but Cr₂O₃ at 3.4 times.", "An element's sites are numbered in the order in which the structure lists them.", "Wavevectors q are in the reciprocal axes of the conventional cell.", "The remaining notes are on the crystal's structure and ground state.", "In our tests on oxides, the gap in r²SCAN with a U missed measured ones by 0.5 eV on average, and was about as often too wide as too narrow.", "r²SCAN+U can choose the wrong magnetic order, or give one to a crystal that really has none.", "With a U, an order of the d orbitals can distort a crystal far more than it really does."], "caution": "Some of these results are doubtful; see the notes after them.", "structure": {"cell": {"a": 5.42, "b": 5.421, "c": 6.686, "alpha": 66.14, "beta": 89.57, "gamma": 88.84}, "sites": [["Sr", "1a", 0, 0, 0], ["Sr", "1a", 0.0037, 0.7144, 0.5752], ["Sr", "1a", 0.5031, 0.5035, 0.9953], ["Y", "1a", 0.476, 0.1929, 0.5604], ["Cr", "1a", 0.5024, 0.858, 0.285], ["Cr", "1a", 0.9996, 0.3604, 0.2843], ["O", "1a", 0.0506, 0.1868, 0.6073], ["O", "1a", 0.2512, 0.1206, 0.2735], ["O", "1a", 0.2572, 0.5997, 0.2906], ["O", "1a", 0.4859, 0.7374, 0.6054], ["O", "1a", 0.5169, 0.0322, 0.93], ["O", "1a", 0.7458, 0.5758, 0.3173], ["O", "1a", 0.7468, 0.1077, 0.3], ["O", "1a", 0.9875, 0.5191, 0.976]], "relaxed_in": "r²SCAN+U (U = 1 eV on Cr)", "starting_structure": "a guess, made by putting other elements into a known structure and scaling its cell"}, "values": {"conductivity_W_per_m_K": null}, "ground_state": {"method": "r²SCAN+U", "program": "dft", "energy_above_hull_meV_per_atom": 15, "magnetic_order": "antiferromagnetic", "kind_of_order_is_decided_in_this_method": false}, "notes_on_the_results": {"notes": ["Those differ slightly, which adds to the error of any difference between the runs, and can by itself fail a check.", "The conductivity isn't settled, since the fitted force constants miss the cubic forces by 40.5%, where the limit is 25%. That is a failure of the fit, which in a magnet or a metal can come of the electrons changing their state as the atoms move.", "The solution itself came to 2.21 W/(m K), as a mean over directions. That and the figures below may be far off, and count as no values. The force constants were fitted to the forces in 136 randomly displaced supercells, with Born charges found by perturbation theory with PBEsol+U, on the crystal as relaxed in that, with a U of 2.8 eV on Cr.", "By direction, the solution came to 2.31 W/(m K) along a, 2.12 along b and 2.23 along c, and its principal values are 2.04, 2.21 and 2.37. The lowest lies 20° from the normal to a and c.", "The heat capacity is 3.05 MJ/(m³ K). In displacements as large as classical thermal motion's, the cubic forces are 23% of the harmonic ones. The strongest bonds set that figure, which says little of a loosely held atom. Over all the modes, most of which carry little heat, the phonons' widths are on average 6.5% of their frequencies. Four-phonon collisions make 8% of the scattering of those that carry the heat.", "Half of the heat is carried by phonons below 63 cm⁻¹, and nine tenths below 261, in a spectrum that reaches 714. Half is carried by free paths of over 14 nm, in modes that hold 0.40% of the heat capacity. Half is carried by phonons that are faster than 3.5 km/s, and half by those that live longer than 3.6 ps. These medians follow whichever modes still carry the heat, so more scattering can raise them.", "By frequency, in steps of 50 cm⁻¹ from zero, the shares of the heat are 32, 45, 7, 3, 3, 2, 1, 2 and 2%, with 3% above 450. By branch, counted from the lowest at each wavevector, the first 6 carry 22, 32, 26, 1, 1 and 1%, and the other 36 together 19%.", "These are the 8 modes with the largest shares of the heat on this mesh of 567 wavevectors, each with its number of equivalent wavevectors, its frequency, speed and lifetime, and their joint share: branch 3 at q = (1/9, 0, 0), ×2, 44 cm⁻¹, 6.1 km/s, 11 ps, 3.8%; branch 3 at q = (0, 1/9, 1/7), ×2, 56 cm⁻¹, 6.3 km/s, 7.2 ps, 3.1%; branch 2 at q = (0, 0, 1/7), ×2, 30 cm⁻¹, 3.8 km/s, 20 ps, 2.9%; branch 3 at q = (0, 0, 1/7), ×2, 55 cm⁻¹, 6.8 km/s, 5.1 ps, 2.5%; branch 3 at q = (0, 1/9, 0), ×2, 48 cm⁻¹, 6.2 km/s, 6.1 ps, 2.4%; branch 1 at q = (1/9, 0, 0), ×2, 25 cm⁻¹, 3.7 km/s, 18 ps, 2.3%; branch 2 at q = (1/9, 0, 0), ×2, 28 cm⁻¹, 4.0 km/s, 13 ps, 2.0%; branch 3 at q = (1/9, 0, 1/7), ×2, 70 cm⁻¹, 6.3 km/s, 5.2 ps, 1.8%. The modes nearest Γ also stand for the longer waves that the mesh misses, so their shares, and those of the lowest frequencies, depend on the mesh.", "It would be 6% higher without four-phonon scattering, the same with one isotope of each element, and the same by relaxation times, which treat every collision as resisting the flow. Tunnelling between modes gives 33% of it, or 0.72 W/(m K), which is left out of the shares of the heat above. Our own correction for the longest sound waves, which phono3py's mesh samples poorly, gives 12% of the conductivity. In grains of 100 nm, whose walls scatter every phonon, it is 1.93 W/(m K), or 87% as much. That includes 0.72 W/(m K) of tunnelling, which was calculated again with the walls' scattering added to the modes' widths. Of the heat in those grains, tunnelling aside, half is carried below 70 cm⁻¹ and nine tenths below 300, and the lowest three branches carry 74%. With tunnelling, the conductivity within such a grain is 2.02 W/(m K) along a, 1.90 along b and 1.92 along c. Tunnelling isn't calculated again for the mean values without four-phonon scattering and with one isotope of each element, but is held at 0.72 W/(m K).", "By the fitted force constants, the lowest optical mode at Γ is 109 cm⁻¹, with 60% of its kinetic energy on O (24% on O6 and 13% on O3) and 32% on Sr (13% on Sr3 and 13% on Sr1); and the lowest mode of the waves that double the cell, at q = (0, 0, 1/2), is 77 cm⁻¹, with 47% of its kinetic energy on Sr (17% on Sr1 and 16% on Sr3), 22% on O, 20% on Cr (10% on Cr2) and 11% on Y. A mode can be low because its atoms are heavy, so these shares needn't show which atom is held most loosely.", "At 600 K its phonons are strongly damped. Heat then also shifts their frequencies, which is left out, and can change the value by a third or more.", "A separate calculation of its harmonic spectrum, by frozen waves, found no imaginary mode at its own wavevectors.", "The remaining notes are on the crystal's structure and ground state.", "The crystal's relaxation began in space group Amm2 with 14 atoms in the primitive cell, and didn't keep that symmetry.", "The magnetic order is undecided, since the lowest states are too close to rank with confidence.", "The gap depends on the order: in r²SCAN+U and on the same k-points, another state, with a net moment of 1.0 μB per formula unit, has a gap that is 0.07 eV wider."]}, "run_times": {"this_property": ["Drawing of randomly displaced supercells: 5 s on 4 vCPUs (AMD EPYC).", "r²SCAN+U single point, 144 runs (spin-polarised): from 2.6 min (84 atoms, 18 k-points) to 38 min (140 atoms, 18 k-points) on 16 vCPUs (AMD EPYC), summing to 25 h.", "r²SCAN+U single point, with its SCF unconverged (140 atoms, 12 k-points, spin-polarised): 2.4 h on 16 vCPUs (AMD EPYC).", "r²SCAN+U single point, with its SCF unconverged, 2 runs (140 atoms, 16 k-points, spin-polarised): 41 to 46 min each on 32 vCPUs (AMD EPYC).", "r²SCAN+U single point (140 atoms, 12 k-points, spin-polarised): 2.4 h on 32 vCPUs (Intel Xeon).", "r²SCAN+U single point, out of memory (140 atoms, 16 k-points, spin-polarised): 21 s on 32 vCPUs (AMD EPYC).", "PBEsol+U single point, 9 runs (28 atoms, spin-polarised): from 21 s (36 k-points) to 90 s (144 k-points) on 16 vCPUs (AMD EPYC), summing to 6.2 min.", "PBEsol+U search for the lowest filling of the orbitals (28 atoms, 12 k-points, spin-polarised, light settings): 5.6 min on 4 vCPUs (AMD EPYC).", "PBEsol+U relaxation (28 atoms, 60 k-points, spin-polarised, 7 steps): 81 s on 16 vCPUs (AMD EPYC).", "PBEsol+U single point with band energies, 3 runs (28 atoms, 120 k-points, spin-polarised): from 60 s (bands at 15 k-points) to 2.6 min (bands at 240 k-points) on 16 vCPUs (AMD EPYC), summing to 5.3 min.", "PBEsol+U DFPT permittivity and Born charges with their ground state (28 atoms, 120 k-points, further k-points of its own for the field's response, spin-polarised): 18 min on 16 vCPUs (AMD EPYC).", "phono3py and FourPhonon, phonon Boltzmann transport with three-phonon scattering and randomly sampled four-phonon processes, after a fit of force constants to given forces (14 atoms, 567 three-phonon q-points): 20 min on 32 vCPUs (AMD EPYC).", "Together these used 580 vCPU-hours."]}}